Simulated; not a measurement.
{"formula": "AgF", "space_group": "P6_3/mmc", "property": "elastic stiffness", "method": {"name": "r²SCAN, from the stresses under strains of about 1% with the atoms relaxed, at 0 K", "program": "dft", "known_error": "In our tests of r²SCAN on semiconductors and insulators without moments, the bulk modulus was typically 6% from the measured one (167 crystals), and the shear modulus 4%, mostly too high (57)."}, "notes": ["The constants are the independent ones, in Voigt's notation, with x along a and y in the plane of a and b.", "The first three moduli are a polycrystal's, as Hill's means of Reuss's and Voigt's bounds, and they give the sound speeds and the Debye temperature. The hydrostatic bulk modulus is a single crystal's, in the limit of zero pressure. The minimum conductivity is Cahill's estimate of what vibrations alone would carry in the same solid fully disordered, at high temperature, and isn't the crystal's.", "An elastically stable crystal can still have unstable vibrations.", "The remaining notes are on the crystal's structure and ground state.", "r²SCAN puts Cu's and Ag's filled d levels too high, so such a compound's gap is typically 1 to 2 eV too narrow, and can close."], "caution": "Some of these results are doubtful; see the notes after them.", "structure": {"cell": {"a": 3.155, "c": 6.577}, "sites": [["Ag", "2c", "1/3", "2/3", 0.25], ["F", "2a", 0, 0, 0]], "relaxed_in": "r²SCAN", "starting_structure": "a calculated one from the Materials Cloud three-dimensional crystals database, as copied in the data set Massive Atomic Diversity"}, "values": {"bulk_modulus_GPa": 72.4, "shear_modulus_GPa": 11.8, "young_modulus_GPa": 33.6, "poisson_ratio": 0.42, "elastically_stable": true, "elastic_constants_GPa": {"C11": 73.5, "C12": 58.7, "C13": 82.9, "C33": 157, "C44": 15.6}, "density_g_per_cm3": 7.43, "hydrostatic_bulk_modulus_GPa": 61.2, "bulk_modulus_bounds_GPa": [61.2, 83.6], "shear_modulus_bounds_GPa": [10.6, 13.0], "universal_anisotropy_index": 1.5, "bulk_over_shear_modulus": 6.14, "young_moduli_along_x_y_z_GPa": [22.2, 22.2, 52.7], "linear_compressibilities_along_x_y_z_per_TPa": [10.6, 10.6, -4.82], "longitudinal_sound_speed_km_per_s": 3.44, "transverse_sound_speed_km_per_s": 1.26, "mean_sound_speed_km_per_s": 1.43, "debye_temperature_K": 176, "minimum_lattice_thermal_conductivity_W_per_m_K": 0.57}, "measured": ["Measured on AgF (6-coordinated, Fm-3m): bulk modulus 61 GPa.", "Measured on AgF (Fm-3m): density 7.076 g/cm³ (293 K).", "Measured on AgF (rock salt (B1), Fm-3m): density 7.076 g/cm³."], "ground_state": {"method": "r²SCAN", "program": "dft", "energy_above_hull_meV_per_atom": 0, "magnetic_order": "none"}, "notes_on_the_results": {"notes": ["The crystal is so anisotropic that its polycrystal's bulk modulus, and what follows from that, is only a rough guide."]}, "run_times": {"this_property": ["r²SCAN relaxation in a fixed cell for the elastic constants, 4 runs (4 atoms, 5,819 k-points): from 7 s (1 step) to 50 s (3 steps) on 16 vCPUs (AMD EPYC), summing to 1.9 min."]}}